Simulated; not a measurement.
{"formula": "CrSiSe2F", "space_group": "P4/mmm", "property": "altermagnetism and spin splitting", "method": {"name": "r²SCAN", "program": "dft", "known_error": "Its classing of a given order agreed with a second analysis for all 137 antiferromagnets in our tests, so it is as sure as the calculated order and structure."}, "notes": ["These values belong to the calculated collinear order, which may well not be the real one, and another order would have others.", "The remaining notes are on the crystal's structure and ground state.", "Without a U, r²SCAN can turn an insulating sulfide or selenide with moments into a metal, as r²SCAN did GaV₄S₈ in our tests, though most such metals had no gap in HSE06 either.", "r²SCAN can give a metal moments that are too large, or that the real one lacks, and can choose the wrong order."], "caution": "The crystal's structure or ground state is in some doubt; see the notes after the results.", "values": {"is_altermagnet": false, "largest_spin_moment_within_a_sphere_μB": 4.12}, "structure": {"cell": {"a": 4.885, "c": 3.685}, "sites": [["Cr", "1a", 0, 0, 0], ["Si", "1d", 0.5, 0.5, 0.5], ["Se", "2e", 0, 0.5, 0.5], ["F", "1c", 0.5, 0.5, 0]], "relaxed_in": "r²SCAN", "starting_structure": "a calculated one from the Alexandria database"}, "ground_state": {"method": "r²SCAN", "program": "dft", "energy_above_hull_meV_per_atom": 692, "magnetic_order": "antiferromagnetic", "kind_of_order_is_decided_in_this_method": false}, "notes_on_the_results": {"notes": ["In the calculated order, spins are opposed in all of the Cr–Cr pairs at 3.69 Å and in all at 4.88 Å. The real crystal's pattern can be another.", "It isn't an altermagnet, since a translation takes one spin's atoms to the other's, which makes the two spins' bands the same at every k-point. None of the orders that were searched is one.", "The remaining notes are on the crystal's structure and ground state.", "The magnetic order is undecided, since the lowest states are too close to rank with confidence."]}}